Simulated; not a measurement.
{"formula": "CsAgNpS3", "space_group": "Cmcm", "property": "Bader charges", "method": {"name": "r²SCAN+rVV10, with Bader's analysis of the density", "program": "our DFT code", "known_error": "In our tests on over 100 crystals, our DFT code's and VASP's mean charges of an element differed by 0.01 e in the median, and by about 0.3 e at most, in perchlorates, where our DFT code's match a calculation with all the electrons."}, "notes": ["A Bader charge is not an oxidation state: in a salt it's usually smaller, and in an alloy it also counts how the atoms share the space.", "Our own script averages the atoms' charges, and gives any maximum of the density on a bond between two like atoms of a non-metal or metalloid to those atoms.", "The values leave out spin–orbit coupling.", "The remaining notes are on the crystal's structure and ground state.", "A partly filled 5f shell has several states in r²SCAN, and a calculation can end in one that is up to 0.1 eV per atom above the lowest, with another gap and another ranking of the magnetic orders.", "The ground state's moments on neptunium are the spins alone, without the orbital moments that spin–orbit coupling brings. The real moments on neptunium, and their order, may be quite different, or they may vanish.", "r²SCAN puts the filled 5f levels of neptunium too high and the empty ones too low, so the real gap may be much wider than r²SCAN's.", "r²SCAN+rVV10 can choose the wrong magnetic order, or give one to a crystal that really has none."], "caution": "The crystal's structure or ground state is in some doubt; see the notes after the results.", "structure": {"cell": {"a": 4.102, "b": 15.105, "c": 10.474}, "sites": [["Cs", "4c", 0, 0.2589, 0.25], ["Ag", "4c", 0, 0.5447, 0.25], ["Np", "4a", 0, 0, 0], ["S", "4c", 0, 0.9456, 0.25], ["S", "8f", 0, 0.383, 0.5382]], "relaxed_in": "r²SCAN+rVV10", "starting_structure": "a measured one from the Crystallography Open Database"}, "values": {"mean_charges_e": {"Cs": 0.82, "Ag": 0.29, "Np": 2.01, "S": -1.04}, "mean_basin_volumes_Å3": {"Cs": 36.1, "Ag": 19.3, "Np": 19.1, "S": 29.3}}, "ground_state": {"method": "r²SCAN+rVV10", "program": "our DFT code", "energy_above_hull_meV_per_atom": 0, "magnetic_order": "ferromagnetic", "kind_of_order_is_decided_in_this_method": false}, "notes_on_the_results": {"notes": ["The remaining notes are on the crystal's structure and ground state.", "The magnetic order is undecided, since the lowest states are too close to rank with confidence."]}, "run_times": {"this_property": ["Our DFT code, r²SCAN+rVV10 single point with Bader charges (12 atoms, 120 k-points, spin-polarised): 3.2 min on 16 vCPUs (AMD EPYC)."]}}